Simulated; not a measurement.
{"formula": "BaAgIrF6", "space_group": "P312", "property": "Raman spectrum", "method": {"name": "harmonic modes at Γ, from force constants, Born charges and Raman tensors by perturbation theory in r²SCAN, with Placzek's formula for a powder's areas at 532 nm and 300 K, off resonance", "program": "The DFT code, with our own scripts for the modes, their symmetries and their areas", "known_error": "In our tests on 40 insulators, half of 110 measured Raman lines were met within 1.4%, and nine in ten within 7%; none of those crystals had an imaginary mode at Γ."}, "notes": ["Strongest means of largest area. Widths aren't calculated, and a narrow line may stand taller.", "Only a few kinds of bond are examined in naming a mode's motion, so it may also stretch others.", "Polar modes are given at their transverse frequencies, with only the Raman area that is scattered within about 15 cm⁻¹ of those. Their longitudinal and oblique waves scatter at other frequencies, and are left out of the lines, the total and the shares.", "Stability away from Γ wasn't calculated.", "The values leave out spin–orbit coupling.", "The remaining notes are on the crystal's structure and ground state.", "r²SCAN puts Cu's and Ag's filled d levels too high, so such a compound's gap is typically 1 to 2 eV too narrow, and can close.", "With spin–orbit coupling a gap in r²SCAN is usually too narrow, so it needn't be nearer the real one than the gap without."], "caution": "Some of these results are doubtful; see the notes after them.", "values": {"lines_allowed_by_symmetry": 11, "strongest_line_cm-1": null, "strongest_line_percent_of_area": null, "strongest_line_efficiency_1e-9_per_cm_per_sr": null, "total_efficiency_1e-9_per_cm_per_sr": null, "lines": [{"frequency_cm-1": 68, "symmetry": "E", "area_percent_of_strongest": null, "kinetic_energy_and_motion": "F 72%, Ag 18%; turns IrF₆ groups"}, {"frequency_cm-1": 92, "symmetry": "E", "area_percent_of_strongest": null, "kinetic_energy_and_motion": "Ba 52%, Ag 33%"}, {"frequency_cm-1": 139, "symmetry": "E", "area_percent_of_strongest": null, "kinetic_energy_and_motion": "F 49%, Ir 20%, Ba 19%"}, {"frequency_cm-1": 173, "symmetry": "E", "area_percent_of_strongest": null, "kinetic_energy_and_motion": "F 78%; bends IrF₆ groups"}, {"frequency_cm-1": 180, "symmetry": "A1", "area_percent_of_strongest": null, "kinetic_energy_and_motion": "F 100%; bends IrF₆ groups"}, {"frequency_cm-1": 228, "symmetry": "E", "area_percent_of_strongest": null, "kinetic_energy_and_motion": "F 98%; bends IrF₆ groups"}, {"frequency_cm-1": 266, "symmetry": "E", "area_percent_of_strongest": null, "kinetic_energy_and_motion": "F 89%; bends IrF₆ groups"}, {"frequency_cm-1": 305, "symmetry": "A1", "area_percent_of_strongest": null, "kinetic_energy_and_motion": "F 100%; bends IrF₆ groups"}, {"frequency_cm-1": 464, "symmetry": "E", "area_percent_of_strongest": null, "kinetic_energy_and_motion": "F 80%, Ir 20%; stretches Ir–F antisymmetrically"}, {"frequency_cm-1": 501, "symmetry": "E", "area_percent_of_strongest": null, "kinetic_energy_and_motion": "F 100%; stretches Ir–F antisymmetrically"}, {"frequency_cm-1": 539, "symmetry": "A1", "area_percent_of_strongest": null, "kinetic_energy_and_motion": "F 100%; stretches Ir–F symmetrically"}], "optical_modes_by_where_symmetry_allows_them": {"Raman": "3A1", "infrared": "5A2", "Raman and infrared": "8E"}, "mean_electronic_permittivity": 2.5}, "structure": {"cell": {"a": 5.931, "c": 5.243}, "sites": [["Ag", "1a", 0, 0, 0], ["Ba", "1d", "1/3", "2/3", 0.5], ["Ir", "1e", "2/3", "1/3", 0], ["F", "6l", 0.3855, 0.0511, 0.785]], "relaxed_in": "r²SCAN", "starting_structure": "a calculated one from the Alexandria database"}, "ground_state": {"method": "r²SCAN", "program": "dft", "energy_above_hull_meV_per_atom": 99, "magnetic_order": "none"}, "notes_on_the_results": {"notes": ["By the unsettled areas, the line of largest area, at 173 cm⁻¹ and of symmetry E, has an efficiency of 25.0 × 10⁻⁹ per cm and steradian, and 19% of the area of all the transverse lines. Together, they have 133 × 10⁻⁹ per cm and steradian.", "The line at 139 cm⁻¹ is 95% as strong as the strongest, so a small error could make them change places.", "No strongest line or area counts as a value, since the structure is unstable as calculated.", "With a least direct gap of only 2.42 eV in r²SCAN, the Raman strengths are rough, and in our test a gap of 1.2 eV gave ZnO the wrong strongest line. They grow fast as a gap narrows, so any error in the gap shows in them, and a laser of 2.33 eV that is near the real gap, or above it, gives other strengths, by resonance.", "An imaginary frequency means that in r²SCAN the crystal would distort along that vibration. Moving the atoms along the vibration at 41i cm⁻¹ would lower the space group to P3.", "An imaginary mode, A2 at 41i cm⁻¹, isn't Raman-active, and so isn't among the lines."]}, "run_times": {"this_property": ["r²SCAN DFPT Γ-point phonons, permittivity and Born charges with their ground state (9 atoms, 5×5×5 k-mesh, further k-points of its own for the field's response): 25 s on 16 vCPUs (Intel Xeon).", "r²SCAN DFPT Raman tensors and χ⁽²⁾ with their ground state (9 atoms, 80 k-points, further k-points of its own for the field's response): 51 s on 16 vCPUs (Intel Xeon).", "Together these used 20 vCPU-minutes."]}}